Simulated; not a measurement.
{"property": "adsorption energy beyond DFT", "adsorbate": "GaMe3", "adsorbate_name": "trimethylgallium", "adsorbate_formula": "C3H9Ga", "surface": "bare monoclinic ZrO₂(-111)", "series": ["Adsorption of compounds of Ga on bare monoclinic ZrO₂(-111), changing the ligands", "Adsorption of the compounds MMe3 on bare monoclinic ZrO₂(-111), changing the central atom M", "Adsorption of GaMe3 on bare oxides, changing the oxide", "Adsorption of GaMe3 on monoclinic ZrO₂(-111), changing how the surface is ended"], "definition": "The energy of the slab with one adsorbate, less those of the relaxed clean slab and the free adsorbate, so that a negative one means binding. It has no zero-point, thermal or spin–orbit term.", "slab": "The slab was cut from the bulk crystal, with 3 trilayers, of which the lowest is held. Its back is bare and relaxed. Its cell has 72 O and 36 Zr, and one adsorbate on one side, which is 0.75 per nm².", "structures": "A value beyond DFT is from single points on r²SCAN+rVV10's lattice and structures, and not at its own minimum. The structure with the adsorbate is the lowest found in which it stays whole, from poses that learned potentials proposed. Its Ga is bonded to 1 O of the surface; 1 of its C is bonded to 1 Zr of the surface.", "methods": {"RPA": "Exact exchange and the RPA's correlation on PBEsol's orbitals, with PAW, cutoffs of 570 eV for the orbitals and 200 eV for the response, and the DFT code's own corrections for that cutoff and for the mesh. It takes the whole slab, without spin, in a cell 22 Å high, with the Γ point, and the free adsorbate in a box. rSE adds renormalised single excitations.", "the functionals": "Plane-wave PAW DFT, with a dipole correction and Gaussian smearing of 0.01 eV, extrapolated to none. r²SCAN+rVV10 relaxed the slabs at a cutoff of 570 eV with the Γ point. rev-vdW-DF2, RPBE-D3, HSE06-D3 and ωB97M-V are self-consistent single points on those structures, at 510 eV (570 for ωB97M-V). D3 is the dftd3 library's, with zero damping for RPBE and Becke–Johnson damping for HSE06. The free adsorbate is in a box, at Γ, relaxed from a conformer that the learned potential OrbMol chose. The DFT code's cutoffs are the middle of a smooth edge, and its single points have its search for lower electronic states. The slab's runs have no spin, and that with the adsorbate was tested for a magnetic state."}, "known_errors": {"beyond DFT": "This sort of face and adsorbate is unchecked against measurements. Against 13 measured energies of small molecules on bare TiO₂, RPA+rSE erred by 0.23 eV (29%) on average, nearly all by binding too strongly, which missed our marks; RPA erred by 0.06 eV (8%) on average, which met our marks; r²SCAN+rVV10 erred by 0.14 eV (18%) in the same cases. rSE can overshoot in bonds to a metal with an empty d shell. In 76 adsorptions on covalent faces, mostly weak ones (with a median of 0.4 eV), correcting a cluster to CCSD(T) moved RPA+rSE by 0.03 eV (6%) on average, and the RPA alone lay 0.09 eV (17%) from the result. In tests of convergence alone, a finer mesh or a higher response cutoff moved the RPA by 0.01 eV (1%) on average.", "the functionals": "Against 25 measured energies of small molecules on bare MgO, TiO₂ and ZnO, r²SCAN+rVV10 passed our check. It missed them by 0.12 eV on average (20% of their mean), always binding too strongly, and changes between like cases by 0.08 eV (23%). The other methods' errors in the energies were 9% in rev-vdW-DF2, 17% in RPBE-D3, 24% in HSE06-D3 and 19% in ωB97M-V. None of those adsorbates had Ga, so this case counts as unchecked. In 76 adsorptions of molecules on silicon and, less often, its oxide and nitride, mostly weak ones, the mean differences from our values corrected to CCSD(T) were 8% (0.05 eV) for r²SCAN+rVV10, 10% for rev-vdW-DF2, 12% for ωB97M-V, 15% for RPBE-D3 and 17% for HSE06-D3. In 70 random cases, two searches that were at least as thorough as this one differed by over 0.05 eV in five (by up to 1.2 eV, or about 50%), and in a sixth only one of them found a minimum with the molecule whole. So a lower structure is missed in a few per cent or more. In 25 cases, 1.3 to 2 times the area moved the energy by 0.02 eV on average (1%), and 0.19 at most. In 27 cases on nine crystalline faces, a slab half as thick again moved it by 0.01 eV on average (1%) and 0.08 at most, but on rutile TiO₂(110) the thickness moved it by up to 0.3 eV (12%)."}, "adsorption_energy_eV": {"RPA+rSE": -1.48, "RPA": -1.29, "r²SCAN+rVV10": -1.57, "rev-vdW-DF2": -1.18, "RPBE-D3": -1.09, "HSE06-D3": -1.72, "ωB97M-V": -1.58}, "agreement": "All the methods agree on the sign.", "parts_of_RPA+rSE_eV": {"without_correlation": 0.13, "RPA_correlation": -1.42, "single_excitations": -0.19}, "structure": {"about": "In Å, from the slab's nearest atom, with z along the outward normal.", "cell_ang": [[11.97, 0.0, 0.0], [-4.981, 11.115, 0.0], [0.0, 0.0, 30.0]], "adsorbate": ["Ga -0.23 0.05 1.99", "C -2.23 0.10 2.07", "H -2.72 1.03 1.74", "H -2.41 0.08 3.15", "H -2.76 -0.77 1.67", "C 0.71 -1.64 2.45", "H 0.20 -2.56 2.14", "H 0.81 -1.72 3.53", "H 1.74 -1.62 2.06", "C 0.57 1.77 2.60", "H 1.64 1.70 2.78", "H 0.36 2.69 2.05", "H 0.08 1.94 3.57"], "nearest_atoms_of_the_slab": ["O 0.00 0.00 0.00", "O -0.02 3.85 0.10", "O -3.66 -2.65 0.57", "O -0.70 -3.66 0.12", "O 2.71 1.03 0.56", "O -3.95 -0.14 -0.54", "Zr 1.17 1.95 -0.29", "O -3.13 2.21 -0.55", "Zr -1.99 0.42 -0.81", "Zr 0.53 -2.11 -0.56", "O 2.55 -1.50 -0.57", "O 1.76 -3.85 -0.37", "O 2.44 3.61 -0.34", "Zr -5.20 -1.81 -0.35", "O -1.52 -1.59 -1.33", "Zr -5.16 1.64 -0.61", "Zr -2.57 -3.52 -0.85", "O -0.76 1.98 -1.53", "Zr 1.18 5.38 -0.59", "O -2.99 4.71 0.57", "Zr 0.45 -5.54 -0.32", "Zr -1.90 3.89 -0.86", "Zr 3.68 -3.29 -0.87"]}, "run_times": ["the RPA on PBEsol's orbitals, in the DFT code (121 atoms): 60 s on one H200.", "the RPA on PBEsol's orbitals, in the DFT code (108 atoms): 62 s on one H100.", "the RPA on PBEsol's orbitals, for the free adsorbate, in the DFT code (13 atoms): 46 s on one H100."]}